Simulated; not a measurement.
{"formula": "Rb2MnF4", "space_group": "I4/mmm", "property": "lattice thermal conductivity", "of": {"temperature_K": 300}, "method": {"name": "the phonons' Boltzmann equation with three-phonon, four-phonon and isotope scattering but none by spins, and wave-like tunnelling between branches, on forces from r²SCAN+U", "program": "The DFT code, phono3py 4.13 and FourPhonon 1.3, with our own scripts for the force constants", "known_error": "In our tests near 300 K, some in PBEsol, crystals that were too anharmonic for this method or had imaginary modes came out at 0.3 to 4 times the measured value."}, "notes": ["The crystal is taken as perfectly ordered, and any mixing of its elements on one kind of site, as in a solid solution, would usually lower the conductivity, and greatly if their masses differ widely.", "An element's sites are numbered in the order in which the structure lists them.", "Wavevectors q are in the reciprocal axes of the conventional cell.", "The remaining notes are on the crystal's structure and ground state.", "In our tests on five chlorides and bromides, the gap in r²SCAN with a U was up to 1.5 eV too narrow. We have tested no fluoride, whose gap may be several eV too narrow.", "r²SCAN+U can choose the wrong magnetic order, or give one to a crystal that really has none."], "caution": "Some of these results are doubtful; see the notes after them.", "values": {"conductivity_W_per_m_K": null}, "structure": {"cell": {"a": 4.235, "c": 13.855}, "sites": [["Rb", "4e", 0, 0, 0.3534], ["Mn", "2a", 0, 0, 0], ["F", "4c", 0, 0.5, 0], ["F", "4e", 0, 0, 0.1526]], "relaxed_in": "r²SCAN+U (U = 1.7 eV on Mn)", "starting_structure": "a calculated one from the Materials Project"}, "ground_state": {"method": "r²SCAN+U", "program": "dft", "energy_above_hull_meV_per_atom": 0, "magnetic_order": "antiferromagnetic"}, "notes_on_the_results": {"notes": ["The conductivity isn't settled, since at 300 K the calculated widths of its phonons are on average 8.1% of their frequencies, and we trust this perturbation theory only up to 8%. The fitted force constants give no imaginary phonon.", "The solution itself came to 1.59 W/(m K), as a mean over directions. That and the figures below may be far off, and count as no values. In our tests, crystals that were too anharmonic mostly came out at 0.4 to 0.9 times their measured conductivities, but CuI at 4 times. The force constants were fitted to the forces in 50 randomly displaced supercells, with Born charges found by perturbation theory with PBEsol+U, on the crystal as relaxed in that, with a U of 3.9 eV on Mn.", "By direction, the solution came to 1.79 W/(m K) in the plane of a and b, and 1.21 along c.", "The forces are those of the antiferromagnetic state that was calculated, at 0 K. Its spins then have less symmetry than the crystal, so the fit averages the force constants over their domains, and misses the harmonic forces by 0.6%. Heat that the spins carry is left out, and so is their scattering of phonons. That scattering would lower the lattice's part, above all where the spins are disordered. In our test at 300 K, MnF₂, MnO and MnTe, and NiO and Fe₂O₃ with a U, came out at 0.7 to 1.4 times their measured conductivities, but Cr₂O₃ at 3.4 times.", "The heat capacity is 2.16 MJ/(m³ K). In displacements as large as classical thermal motion's, the cubic forces are 27% of the harmonic ones. The strongest bonds set that figure, which says little of a loosely held atom. Over all the modes, most of which carry little heat, the phonons' widths are on average 8.1% of their frequencies. Four-phonon collisions make 17% of the scattering of those that carry the heat.", "Half of the heat is carried by phonons below 46 cm⁻¹, and nine tenths below 247, in a spectrum that reaches 471. Half is carried by free paths of over 7.7 nm, in modes that hold 1.2% of the heat capacity. Half is carried by phonons that are faster than 2.1 km/s, and half by those that live longer than 3.4 ps. These medians follow whichever modes still carry the heat, so more scattering can raise them.", "By frequency, in steps of 50 cm⁻¹ from zero, the shares of the heat are 52, 18, 6, 5, 9, 4 and 3%, with 3% above 350. By branch, counted from the lowest at each wavevector, the first 6 carry 25, 20, 20, 1, 4 and 1%, and the other 15 together 30%.", "These are the 8 modes with the largest shares of the heat on this mesh of 1,690 wavevectors, each with its number of equivalent wavevectors, its frequency, speed and lifetime, and their joint share: branch 3 at q = (1/13, 0, 1/5), ×8, 31 cm⁻¹, 3.9 km/s, 20 ps, 5.7%; branch 3 at q = (1/13, 0, 0), ×4, 27 cm⁻¹, 4.2 km/s, 19 ps, 4.0%; branch 1 at q = (1/13, 0, 0), ×4, 11 cm⁻¹, 1.9 km/s, 86 ps, 3.6%; branch 1 at q = (0, 0, 1/5), ×2, 9 cm⁻¹, 1.7 km/s, 170 ps, 2.2%; branch 2 at q = (0, 0, 1/5), ×2, 9 cm⁻¹, 1.7 km/s, 170 ps, 2.2%; branch 2 at q = (1/13, 1/13, 1/5), ×8, 24 cm⁻¹, 2.4 km/s, 18 ps, 1.8%; branch 2 at q = (1/13, 0, 1/5), ×8, 19 cm⁻¹, 2.5 km/s, 13 ps, 1.6%; branch 1 at q = (1/13, 0, 1/5), ×8, 16 cm⁻¹, 2.1 km/s, 18 ps, 1.5%. The modes nearest Γ also stand for the longer waves that the mesh misses, so their shares, and those of the lowest frequencies, depend on the mesh. The four-phonon rates are sampled at random, so the lifetime and share of a mode that is scattered mostly that way can be far off.", "It would be 20% higher without four-phonon scattering, the same with one isotope of each element, and 1% lower by relaxation times, which treat every collision as resisting the flow. Tunnelling between modes gives 16% of it, or 0.25 W/(m K), which is left out of the shares of the heat above. Our own correction for the longest sound waves, which phono3py's mesh samples poorly, gives 9% of the conductivity. In grains of 100 nm, whose walls scatter every phonon, it is 1.32 W/(m K), or 83% as much. That includes 0.25 W/(m K) of tunnelling, which was calculated again with the walls' scattering added to the modes' widths. Of the heat in those grains, tunnelling aside, half is carried below 59 cm⁻¹ and nine tenths below 267, and the lowest three branches carry 56%. With tunnelling, the conductivity within such a grain is 1.53 W/(m K) along a, 1.53 along b and 0.92 along c. Tunnelling isn't calculated again for the mean values without four-phonon scattering and with one isotope of each element, but is held at 0.25 W/(m K).", "By the fitted force constants, the lowest optical mode at Γ is 72 cm⁻¹, moving the atoms mostly perpendicular to c, with 99% of its kinetic energy on Rb; and the lowest mode of the waves that double the cell, at the zone-boundary point q = (0, 0, 1), is 31 cm⁻¹, moving the atoms mostly perpendicular to c, with 54% of its kinetic energy on Rb, 25% on F (15% on F1 and 11% on F2) and 20% on Mn. Under 40 cm⁻¹ the fit can be off by tens of cm⁻¹, and can hide a weak instability. A mode can be low because its atoms are heavy, so these shares needn't show which atom is held most loosely.", "At 300 K its phonons are strongly damped. Heat then also shifts their frequencies, which is left out, and can change the value by a third or more.", "A separate calculation of its harmonic spectrum, by frozen waves, found no imaginary mode at its own wavevectors."]}, "run_times": {"this_property": ["Drawing of randomly displaced supercells: 1 s on 4 vCPUs (Intel Xeon).", "r²SCAN+U single point, 54 runs (spin-polarised): from 9 s (56 atoms, 4 k-points) to 65 s (70 atoms, 9 k-points) on 16 vCPUs, summing to 22 min.", "PBEsol+U single point, 2 runs (14 atoms, spin-polarised): 7 s (36 k-points) and 25 s (160 k-points) on 4 vCPUs (Intel Xeon).", "PBEsol+U relaxation (14 atoms, 36 k-points, spin-polarised, 5 steps): 16 s on 4 vCPUs (Intel Xeon).", "PBEsol+U single point with band energies, 2 runs (14 atoms, 160 k-points, spin-polarised): 10 s (bands at 38 k-points) and 18 s (bands at 63 k-points) on 16 vCPUs (Intel Xeon).", "PBEsol+U DFPT permittivity and Born charges with their ground state (14 atoms, 36 k-points, further k-points of its own for the field's response, spin-polarised): 36 s on 16 vCPUs (Intel Xeon).", "phono3py and FourPhonon, phonon Boltzmann transport with three-phonon scattering and randomly sampled four-phonon processes, after a fit of force constants to given forces (7 atoms, 1,690 three-phonon q-points): 4.8 min on 16 vCPUs (AMD EPYC).", "Together these used 7.4 vCPU-hours."]}}